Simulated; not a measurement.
{"formula": "AlSeCl7", "space_group": "P1", "property": "relaxed structure and formation energy", "method": {"name": "r²SCAN+rVV10", "program": "dft", "known_error": "On crystals of molecules or chains in our tests, it missed measured formation enthalpies by 0.07 eV per atom and volumes by 3% on average. Its competing phases and elements may have used any of our builds. Put on one zero, their energies agreed within 0.13 meV per atom in nine of ten, but about one magnetic run in fifty ended in another state."}, "notes": ["A learned potential took the relaxation's first steps, and DFT finished it. No distortion of lower symmetry was looked for, except any that an order of spins or orbitals brings, so the crystal may be unstable against one.", "The hull is built from a list of measured and predicted phases of these elements, in the same method. Most of those were relaxed by a learned potential and then loosely by DFT, which in a few left the potential's cell as it was.", "The cohesive energy is relative to free atoms, and not to free molecules.", "A label such as Al1 counts that element's sites, in the structure's order.", "The formation energy is relative to fcc Al, trigonal Se and Cl₂ molecules.", "In a crystal of molecules, the gap in r²SCAN+rVV10 was typically 35 to 45% narrower than by G₀W₀ in our tests."], "structure": {"cell": {"a": 6.257, "b": 8.141, "c": 9.651, "alpha": 85.5, "beta": 77.42, "gamma": 83.06}, "sites": [["Al", "1a", 0, 0, 0], ["Al", "1a", 0.2617, 0.4316, 0.4375], ["Se", "1a", 0.5825, 0.6006, 0.0083], ["Se", "1a", 0.8029, 0.0383, 0.4824], ["Cl", "1a", 0.0423, 0.2054, 0.8515], ["Cl", "1a", 0.0882, 0.9262, 0.5601], ["Cl", "1a", 0.0865, 0.059, 0.1933], ["Cl", "1a", 0.209, 0.7891, 0.9058], ["Cl", "1a", 0.2732, 0.6359, 0.2784], ["Cl", "1a", 0.3489, 0.5104, 0.6187], ["Cl", "1a", 0.4424, 0.3768, 0.9864], ["Cl", "1a", 0.4715, 0.2214, 0.3441], ["Cl", "1a", 0.5802, 0.0787, 0.6839], ["Cl", "1a", 0.6849, 0.8132, 0.4371], ["Cl", "1a", 0.6633, 0.9411, 0.0493], ["Cl", "1a", 0.7793, 0.6187, 0.7958], ["Cl", "1a", 0.836, 0.502, 0.1216], ["Cl", "1a", 0.9237, 0.3752, 0.4853]], "relaxed_in": "r²SCAN+rVV10", "before_relaxation": {"source": "a calculated one from the Materials Project", "space_group": "P1", "cell": {"a": 6.395, "b": 8.303, "c": 9.988, "alpha": 86.16, "beta": 76.71, "gamma": 83.58}, "sites": [["Al", "1a", 0, 0, 0], ["Al", "1a", 0.2511, 0.4419, 0.4304], ["Se", "1a", 0.5731, 0.6071, 0.0069], ["Se", "1a", 0.7859, 0.053, 0.475], ["Cl", "1a", 0.0491, 0.2003, 0.8569], ["Cl", "1a", 0.0616, 0.9427, 0.5487], ["Cl", "1a", 0.076, 0.0582, 0.1891], ["Cl", "1a", 0.2039, 0.7923, 0.9091], ["Cl", "1a", 0.268, 0.6389, 0.2759], ["Cl", "1a", 0.3321, 0.5225, 0.6061], ["Cl", "1a", 0.4301, 0.3897, 0.987], ["Cl", "1a", 0.4592, 0.2352, 0.3421], ["Cl", "1a", 0.5684, 0.0994, 0.6698], ["Cl", "1a", 0.6634, 0.8342, 0.4338], ["Cl", "1a", 0.6689, 0.944, 0.0428], ["Cl", "1a", 0.7679, 0.6194, 0.8009], ["Cl", "1a", 0.8185, 0.5095, 0.1136], ["Cl", "1a", 0.92, 0.3844, 0.478]]}}, "values": {"formation_energy_eV_per_atom": -1.119, "energy_above_hull_meV_per_atom": 0, "cohesive_energy_eV_per_atom": 2.86, "band_gap_eV": 3.17, "gap_is_direct": true, "least_direct_gap_eV": 3.17, "density_g_per_cm3": 2.47, "volume_Å3_per_atom": 26.42, "magnetic_order": "none", "dimensions_of_bonding": 0, "is_polar": true, "nearest_neighbours_Å": {"Al–Cl": 2.11, "Se–Cl": 2.15}, "neighbours": {"Al1 and Al2": "4 Cl at 2.11 to 2.17 Å [AlCl₄ tetrahedron, angles 105 to 114°]", "Se1 and Se2": "3 Cl at 2.15 to 2.17 Å [SeCl₃ trigonal pyramid]", "Cl1, Cl3, Cl4, Cl5, Cl6, Cl8, Cl11 and Cl14": "1 Al at 2.11 to 2.17 Å", "Cl2, Cl7, Cl9, Cl10, Cl12 and Cl13": "1 Se at 2.15 to 2.17 Å"}, "lowest_mixture_of_other_formulas": [{"formula": "SeCl4", "space_group": "C2/c", "share_of_atoms": 0.556, "formation_energy_eV_per_atom": -0.523, "structure_is_from": "the Materials Project"}, {"formula": "AlCl3", "space_group": "C2/m", "share_of_atoms": 0.444, "formation_energy_eV_per_atom": -1.856, "structure_is_from": "the Materials Project"}], "energy_above_that_mixture_meV_per_atom": -4}, "measured": ["Measured: volume 28.02 Å³/atom (diffraction)."], "notes_on_the_results": {"notes": ["The strongest bonds, judged by their lengths, form separate AlCl₄ and SeCl₃ groups, and the shortest contact between those is Se–Cl at 2.90 Å.", "Another structure of this formula, one built by analogy with a form of AlSCl₇, in space group Pc, lies 5 meV per atom above the crystal, which counts as a tie, and its volume is about 8% larger.", "No moments survive from a start with parallel spins.", "The band gap is direct, at the zone-boundary point k = (0, 0, 0.5). The valence bands are as high at the zone-boundary point k = (0, 0.5, 0), to within 0.01 eV. Here k is in the reciprocal axes of the conventional cell."]}, "run_times": {"relaxation_and_ground_state": ["The learned potential PET-MAD, first guess at the structure, which DFT may not use (18 atoms): 19 s on 4 vCPUs (Intel Xeon).", "r²SCAN+rVV10 single point (18 atoms, 24 k-points, spin-polarised): 14 s on 16 vCPUs (AMD EPYC).", "r²SCAN+rVV10 relaxation, 2 runs (18 atoms): 18 s (24 k-points, 7 steps) and 23 s (90 k-points, 2 steps) on 16 vCPUs (AMD EPYC).", "r²SCAN+rVV10 single point with band energies, 2 runs (18 atoms, 24 k-points): 17 s (bands at 52 k-points) and 23 s (bands at 92 k-points) on 16 vCPUs (AMD EPYC).", "Together these used 27 vCPU-minutes."]}}